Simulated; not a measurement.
{"material": "monolayer MoSi₂N₄ on W(110)", "family": "contacts to monolayer semiconductors", "design": {"channel": "MoSi2N4", "contact": "W", "face": null}, "system": "monolayer MoSi₂N₄ on W(110)", "channel": "MoSi₂N₄", "contact": "W", "contact_structure": "bcc", "contact_face": "(110)", "method": "One unstrained sheet on a slab of the contact, relaxed in r²SCAN+rVV10 by our DFT code, with 0.1 eV of Gaussian smearing, from a structure that the learned potential PET-MAD had chosen and relaxed. The free sheet's HSE06 band edges, with spin–orbit shifts from r²SCAN in VASP, are placed by the electrostatic potential at the sheet's innermost atoms. The values are the cells' weighted mean.", "check_against_measurements": {"summary": "Against published spectra of 18 monolayers on clean conductors (such as those of Bruix et al.), hole barriers were 0.20 eV off (root mean square, and 0.64 at worst), and the change from one channel to another 0.13 eV off, while three monolayer transistors' electron barriers (Xing et al. and Liu et al.) were 0.16 to 0.63 eV under the calculated ones. The change from one contact to another is much less sure: in those spectra it was 0.23 eV off, no better than predicting no change (0.20), and in devices, mostly of thicker flakes that were calculated as one sheet, it was 0.34 eV off against 0.42, a gain that rests on one laboratory's series, with only 5 of 14 large calculated changes measured at half their size or more. One more measured contact gave no result, as its relaxation didn't settle. A later comparison, with one spectrum each of MoSSe, WSSe, PtTe₂, phosphorene, arsenene and PbI₂ (such as that of Sakano et al.), was worse: their hole barriers were 0.38 eV off (0.73 for phosphorene), and a change of channel 0.41 eV, against 0.73 for predicting none. Beyond those, only the dichalcogenides of Mo and W, PtSe₂, InSe and GaSe were compared. The other properties, the metallic compounds and most of the other contacts weren't.", "properties": {"electron barrier": {"bar": "missed, with an error of 0.23 eV in a change of contact in spectra, against 0.20 for predicting no change, though it met the bar in devices and, over all the spectra, for a change of channel", "least_change_taken_as_resolved": "0.45 eV"}, "hole barrier": {"bar": "missed, with an error of 0.23 eV in a change of contact in spectra, against 0.20 for predicting no change, though it met the bar in devices and, over all the spectra, for a change of channel", "least_change_taken_as_resolved": "0.45 eV"}}, "failed": {"a barrier's change between two contacts, against spectra": "an error in a change of 0.23 eV, against a bar of 0.40 and 0.20 for predicting no change, though it beat that against devices"}}, "limits": "This is an ideal, clean and static contact to an undoped sheet, unlike a metal that is evaporated straight onto one. The free sheet's edges are moved rigidly, which leaves out the contact's screening of the gap and the mixing of their states. Barriers read from transistors can be far lower. Only pure Fe, Co and Ni have spin, and no charge density wave is looked for, though a contact's free top layer can relax into one. The sheet can shift one thin slab's work function by up to about 0.3 eV.", "definitions": "The electron barrier is the sheet's conduction edge less the Fermi level, and the hole barrier the Fermi level less its valence edge. The spacing is between the two facing planes of atoms. The work of separation parts the two without letting either relax.", "free_sheet": {"structure": "MoSi₂N₄ type (α₁)", "lattice_A": [2.889, 2.889], "ionisation_energy_eV": 5.873, "electron_affinity_eV": 3.496}, "values": {"electron_barrier_eV": 0.46, "hole_barrier_eV": 1.917, "work_function_of_slab_underside_eV": 4.9, "vacuum_level_change_on_adding_sheet_eV": -0.946, "rigid_work_of_separation_J_per_m2": 0.43, "spacing_between_outer_planes_A": 3.419}, "cells": [{"contact_thickness": "4 planes", "contact_strains": [0.0375, -0.0139], "area_A2": 93.98, "weight": 0.5, "values": {"electron_barrier_eV": 0.514, "hole_barrier_eV": 1.863, "work_function_of_slab_underside_eV": 4.958, "vacuum_level_change_on_adding_sheet_eV": -0.951, "rigid_work_of_separation_J_per_m2": 0.424, "spacing_between_outer_planes_A": 3.444}, "largest_force_eV_per_A": 0.035, "structure_from_learned_potential": {"cell_A": [[-1.445, 7.507, 0.0], [-11.557, -5.004, 0.0], [0.0, 0.0, 30.14]], "symbols": ["Mo", "N", "Si", "N", "N", "Si", "N", "Mo", "N", "Si", "N", "N", "Si", "N", "Mo", "N", "Si", "N", "N", "Si", "N", "Mo", "N", "Si", "N", "N", "Si", "N", "Mo", "N", "Si", "N", "N", "Si", "N", "Mo", "N", "Si", "N", "N", "Si", "N", "Mo", "N", "Si", "N", "N", "Si", "N", "Mo", "N", "Si", "N", "N", "Si", "N", "Mo", "N", "Si", "N", "N", "Si", "N", "Mo", "N", "Si", "N", "N", "Si", "N", "Mo", "N", "Si", "N", "N", "Si", "N", "Mo", "N", "Si", "N", "N", "Si", "N", "Mo", "N", "Si", "N", "N", "Si", "N", "W", "W", "W", "W", "W", "W", "W", "W", "W", "W", "W", "W", "W", "W", "W", "W", "W", "W", "W", "W", "W", "W", "W", "W", "W", "W", "W", "W", "W", "W", "W", "W", "W", "W", "W", "W", "W", "W", "W", "W", "W", "W", "W", "W", "W", "W", "W", "W", "W", "W", "W", "W"], "positions_A": [[-15.267, 0.786, 19.619], [-15.262, 2.449, 20.877], [-15.26, 2.441, 22.615], [-13.817, 1.608, 23.126], [-15.248, 2.47, 18.337], [-15.234, 2.485, 16.637], [-13.785, 1.65, 16.099], [-16.7, 3.285, 19.61], [-16.708, 4.948, 20.87], [-16.704, 4.942, 22.61], [-15.262, 4.109, 23.12], [-16.708, 4.952, 18.318], [-16.713, 4.976, 16.612], [-15.255, 4.169, 16.052], [-12.371, 0.775, 19.642], [-12.37, 2.441, 20.898], [-12.37, 2.442, 22.634], [-10.923, 1.609, 23.139], [-12.353, 2.445, 18.371], [-12.344, 2.45, 16.675], [-10.902, 1.58, 16.135], [-13.811, 3.282, 19.631], [-13.823, 4.947, 20.891], [-13.817, 4.944, 22.627], [-12.372, 4.111, 23.137], [-13.817, 4.952, 18.363], [-13.819, 4.984, 16.663], [-12.38, 4.132, 16.129], [-15.267, 5.785, 19.619], [-15.27, 7.451, 20.884], [-15.261, 7.446, 22.622], [-13.818, 6.613, 23.132], [-15.276, 7.47, 18.362], [-15.273, 7.488, 16.669], [-13.83, 6.66, 16.162], [-10.914, 3.261, 19.65], [-10.922, 4.935, 20.906], [-10.923, 4.942, 22.64], [-9.475, 4.108, 23.138], [-10.92, 4.917, 18.398], [-10.924, 4.915, 16.704], [-9.497, 4.062, 16.125], [-12.369, 5.77, 19.649], [-12.37, 7.442, 20.904], [-12.369, 7.445, 22.638], [-10.921, 6.612, 23.14], [-12.364, 7.442, 18.398], [-12.358, 7.431, 16.705], [-10.913, 6.57, 16.2], [-8.026, 3.26, 19.631], [-8.028, 4.935, 20.89], [-8.031, 4.938, 22.627], [-6.585, 4.104, 23.122], [-8.045, 4.924, 18.367], [-8.044, 4.903, 16.671], [-6.617, 4.08, 16.091], [-9.474, 5.764, 19.646], [-9.468, 7.438, 20.897], [-9.475, 7.442, 22.632], [-8.027, 6.608, 23.127], [-9.462, 7.43, 18.376], [-9.458, 7.391, 16.678], [-7.998, 6.559, 16.123], [-10.913, 8.267, 19.648], [-10.913, 9.937, 20.9], [-10.92, 9.945, 22.636], [-9.472, 9.112, 23.132], [-10.905, 9.923, 18.369], [-10.902, 9.902, 16.67], [-9.467, 9.038, 16.078], [-5.148, 3.275, 19.607], [-5.15, 4.945, 20.873], [-5.146, 4.94, 22.612], [-3.703, 4.106, 23.117], [-5.167, 4.953, 18.342], [-5.168, 4.96, 16.647], [-3.731, 4.154, 16.092], [-6.592, 5.777, 19.621], [-6.583, 7.446, 20.875], [-6.587, 7.442, 22.614], [-5.144, 6.608, 23.116], [-6.582, 7.452, 18.337], [-6.568, 7.438, 16.636], [-5.104, 6.629, 16.09], [-8.025, 8.273, 19.625], [-8.026, 9.943, 20.878], [-8.031, 9.943, 22.617], [-6.586, 9.11, 23.116], [-8.033, 9.929, 18.328], [-8.035, 9.915, 16.624], [-6.584, 9.102, 16.038], [-10.209, 3.105, 13.496], [-7.351, 3.693, 13.507], [-4.542, 4.174, 13.52], [-1.82, 4.713, 13.463], [-10.703, 0.441, 13.457], [-7.927, 1.081, 13.562], [-5.121, 1.545, 13.6], [-2.314, 1.999, 13.581], [-11.07, -2.384, 13.49], [-8.367, -1.667, 13.457], [-5.664, -1.095, 13.505], [-2.886, -0.613, 13.5], [-0.057, -0.036, 13.492], [-9.946, -3.368, 11.37], [-7.168, -2.791, 11.37], [-5.834, 5.293, 11.37], [-3.056, 5.87, 11.37], [-11.835, 1.444, 11.37], [-9.057, 2.021, 11.37], [-6.279, 2.598, 11.37], [-3.5, 3.176, 11.37], [-0.722, 3.753, 11.37], [-9.501, -0.674, 11.37], [-6.723, -0.096, 11.37], [-3.945, 0.481, 11.37], [-1.167, 1.059, 11.37], [-11.113, -2.31, 9.133], [-8.334, -1.732, 9.133], [-5.556, -1.155, 9.133], [-2.778, -0.577, 9.133], [0.0, 0.0, 9.133], [-10.224, 3.08, 9.133], [-7.446, 3.657, 9.133], [-4.667, 4.234, 9.133], [-1.889, 4.812, 9.133], [-10.668, 0.385, 9.133], [-7.89, 0.962, 9.133], [-5.112, 1.54, 9.133], [-2.334, 2.117, 9.133], [-0.722, 3.753, 7.0], [-9.501, -0.674, 7.0], [-6.723, -0.096, 7.0], [-3.945, 0.481, 7.0], [-1.167, 1.059, 7.0], [-9.946, -3.368, 7.0], [-7.168, -2.791, 7.0], [-5.834, 5.293, 7.0], [-3.056, 5.87, 7.0], [-11.835, 1.444, 7.0], [-9.057, 2.021, 7.0], [-6.279, 2.598, 7.0], [-3.5, 3.176, 7.0]]}, "structure_after_dft": {"cell_A": [[-1.445, 7.507, 0.0], [-11.557, -5.004, 0.0], [0.0, 0.0, 30.14]], "symbols": ["Mo", "N", "Si", "N", "N", "Si", "N", "Mo", "N", "Si", "N", "N", "Si", "N", "Mo", "N", "Si", "N", "N", "Si", "N", "Mo", "N", "Si", "N", "N", "Si", "N", "Mo", "N", "Si", "N", "N", "Si", "N", "Mo", "N", "Si", "N", "N", "Si", "N", "Mo", "N", "Si", "N", "N", "Si", "N", "Mo", "N", "Si", "N", "N", "Si", "N", "Mo", "N", "Si", "N", "N", "Si", "N", "Mo", "N", "Si", "N", "N", "Si", "N", "Mo", "N", "Si", "N", "N", "Si", "N", "Mo", "N", "Si", "N", "N", "Si", "N", "Mo", "N", "Si", "N", "N", "Si", "N", "W", "W", "W", "W", "W", "W", "W", "W", "W", "W", "W", "W", "W", "W", "W", "W", "W", "W", "W", "W", "W", "W", "W", "W", "W", "W", "W", "W", "W", "W", "W", "W", "W", "W", "W", "W", "W", "W", "W", "W", "W", "W", "W", "W", "W", "W", "W", "W", "W", "W", "W", "W"], "positions_A": [[-15.262, 0.77, 19.889], [-15.262, 2.438, 21.133], [-15.261, 2.437, 22.868], [-13.817, 1.603, 23.366], [-15.259, 2.441, 18.643], [-15.257, 2.444, 16.908], [-13.81, 1.608, 16.425], [-16.706, 3.272, 19.886], [-16.707, 4.939, 21.131], [-16.706, 4.939, 22.866], [-15.262, 4.105, 23.365], [-16.707, 4.94, 18.637], [-16.707, 4.944, 16.9], [-15.261, 4.113, 16.408], [-12.372, 0.768, 19.894], [-12.371, 2.437, 21.138], [-12.372, 2.437, 22.872], [-10.926, 1.603, 23.368], [-12.369, 2.436, 18.651], [-12.367, 2.437, 16.918], [-10.923, 1.596, 16.428], [-13.816, 3.271, 19.892], [-13.818, 4.939, 21.136], [-13.817, 4.939, 22.871], [-12.372, 4.105, 23.368], [-13.817, 4.938, 18.647], [-13.818, 4.943, 16.912], [-12.374, 4.106, 16.426], [-15.262, 5.773, 19.889], [-15.264, 7.441, 21.135], [-15.262, 7.441, 22.87], [-13.817, 6.607, 23.367], [-15.263, 7.444, 18.649], [-15.264, 7.446, 16.917], [-13.82, 6.612, 16.433], [-10.925, 3.269, 19.894], [-10.926, 4.937, 21.138], [-10.927, 4.938, 22.872], [-9.481, 4.104, 23.367], [-10.927, 4.935, 18.651], [-10.928, 4.934, 16.918], [-9.486, 4.096, 16.425], [-12.372, 5.771, 19.894], [-12.371, 7.44, 21.138], [-12.371, 7.441, 22.873], [-10.926, 6.607, 23.368], [-12.371, 7.439, 18.653], [-12.371, 7.437, 16.922], [-10.926, 6.6, 16.434], [-8.036, 3.269, 19.888], [-8.036, 4.937, 21.134], [-8.037, 4.938, 22.868], [-6.592, 4.104, 23.364], [-8.039, 4.937, 18.645], [-8.039, 4.933, 16.911], [-6.597, 4.102, 16.415], [-9.482, 5.771, 19.892], [-9.48, 7.44, 21.135], [-9.481, 7.44, 22.87], [-8.036, 6.606, 23.364], [-9.48, 7.438, 18.646], [-9.479, 7.433, 16.912], [-8.031, 6.6, 16.421], [-10.925, 8.273, 19.893], [-10.924, 9.942, 21.136], [-10.926, 9.943, 22.871], [-9.481, 9.109, 23.365], [-10.924, 9.939, 18.647], [-10.923, 9.934, 16.913], [-9.479, 9.098, 16.411], [-5.149, 3.271, 19.885], [-5.15, 4.939, 21.132], [-5.149, 4.938, 22.866], [-3.705, 4.104, 23.364], [-5.151, 4.941, 18.642], [-5.152, 4.942, 16.908], [-3.708, 4.113, 16.418], [-6.594, 5.774, 19.887], [-6.592, 7.441, 21.131], [-6.593, 7.44, 22.866], [-5.149, 6.606, 23.363], [-6.592, 7.443, 18.639], [-6.588, 7.442, 16.903], [-5.14, 6.611, 16.416], [-8.036, 8.274, 19.887], [-8.036, 9.942, 21.131], [-8.037, 9.942, 22.867], [-6.593, 9.108, 23.363], [-8.037, 9.94, 18.637], [-8.036, 9.939, 16.9], [-6.591, 9.109, 16.398], [-10.224, 3.088, 12.972], [-7.437, 3.665, 12.976], [-4.653, 4.229, 12.974], [-1.88, 4.802, 12.968], [-10.669, 0.39, 12.97], [-7.896, 0.976, 12.983], [-5.113, 1.54, 12.994], [-2.328, 2.105, 12.987], [-11.11, -2.313, 12.974], [-8.342, -1.722, 12.972], [-5.571, -1.148, 12.977], [-2.79, -0.586, 12.974], [-0.007, -0.007, 12.971], [-9.946, -3.368, 10.849], [-7.168, -2.791, 10.849], [-5.834, 5.293, 10.849], [-3.056, 5.87, 10.849], [-11.835, 1.444, 10.849], [-9.057, 2.021, 10.849], [-6.279, 2.598, 10.849], [-3.5, 3.176, 10.849], [-0.722, 3.753, 10.849], [-9.501, -0.674, 10.849], [-6.723, -0.096, 10.849], [-3.945, 0.481, 10.849], [-1.167, 1.059, 10.849], [-11.113, -2.31, 8.615], [-8.334, -1.732, 8.615], [-5.556, -1.155, 8.615], [-2.778, -0.577, 8.615], [0.0, 0.0, 8.615], [-10.224, 3.08, 8.615], [-7.446, 3.657, 8.615], [-4.667, 4.234, 8.615], [-1.889, 4.812, 8.615], [-10.668, 0.385, 8.615], [-7.89, 0.962, 8.615], [-5.112, 1.54, 8.615], [-2.334, 2.117, 8.615], [-0.722, 3.753, 6.482], [-9.501, -0.674, 6.482], [-6.723, -0.096, 6.482], [-3.945, 0.481, 6.482], [-1.167, 1.059, 6.482], [-9.946, -3.368, 6.482], [-7.168, -2.791, 6.482], [-5.834, 5.293, 6.482], [-3.056, 5.87, 6.482], [-11.835, 1.444, 6.482], [-9.057, 2.021, 6.482], [-6.279, 2.598, 6.482], [-3.5, 3.176, 6.482]]}}, {"contact_thickness": "5 planes", "contact_strains": [0.0375, -0.0139], "area_A2": 93.98, "weight": 0.5, "values": {"electron_barrier_eV": 0.407, "hole_barrier_eV": 1.97, "work_function_of_slab_underside_eV": 4.843, "vacuum_level_change_on_adding_sheet_eV": -0.941, "rigid_work_of_separation_J_per_m2": 0.435, "spacing_between_outer_planes_A": 3.395}, "largest_force_eV_per_A": 0.015, "structure_from_learned_potential": {"cell_A": [[-1.445, 7.507, 0.0], [-11.557, -5.004, 0.0], [0.0, 0.0, 32.38]], "symbols": ["Mo", "N", "Si", "N", "N", "Si", "N", "Mo", "N", "Si", "N", "N", "Si", "N", "Mo", "N", "Si", "N", "N", "Si", "N", "Mo", "N", "Si", "N", "N", "Si", "N", "Mo", "N", "Si", "N", "N", "Si", "N", "Mo", "N", "Si", "N", "N", "Si", "N", "Mo", "N", "Si", "N", "N", "Si", "N", "Mo", "N", "Si", "N", "N", "Si", "N", "Mo", "N", "Si", "N", "N", "Si", "N", "Mo", "N", "Si", "N", "N", "Si", "N", "Mo", "N", "Si", "N", "N", "Si", "N", "Mo", "N", "Si", "N", "N", "Si", "N", "Mo", "N", "Si", "N", "N", "Si", "N", "W", "W", "W", "W", "W", "W", "W", "W", "W", "W", "W", "W", "W", "W", "W", "W", "W", "W", "W", "W", "W", "W", "W", "W", "W", "W", "W", "W", "W", "W", "W", "W", "W", "W", "W", "W", "W", "W", "W", "W", "W", "W", "W", "W", "W", "W", "W", "W", "W", "W", "W", "W", "W", "W", "W", "W", "W", "W", "W", "W", "W", "W", "W", "W", "W"], "positions_A": [[-22.812, 0.002, 21.863], [-22.813, 1.671, 23.116], [-22.818, 1.671, 24.855], [-21.374, 0.837, 25.354], [-22.819, 1.658, 20.566], [-22.821, 1.644, 18.862], [-21.37, 0.83, 18.274], [-24.258, 2.496, 21.869], [-24.259, 4.171, 23.128], [-24.263, 4.173, 24.865], [-22.817, 3.339, 25.36], [-24.278, 4.159, 20.605], [-24.276, 4.139, 18.908], [-22.848, 3.316, 18.33], [-19.93, 0.016, 21.847], [-19.938, 1.679, 23.107], [-19.934, 1.673, 24.846], [-18.492, 0.84, 25.358], [-19.937, 1.683, 20.554], [-19.942, 1.707, 18.848], [-18.484, 0.9, 18.289], [-21.379, 2.509, 21.844], [-21.381, 4.179, 23.11], [-21.378, 4.174, 24.849], [-19.935, 3.34, 25.354], [-21.398, 4.187, 20.58], [-21.399, 4.194, 18.884], [-19.962, 3.388, 18.33], [-22.824, 5.012, 21.858], [-22.815, 6.68, 23.113], [-22.819, 6.676, 24.851], [-21.375, 5.842, 25.353], [-22.814, 6.687, 20.575], [-22.801, 6.673, 18.873], [-21.337, 5.864, 18.329], [-18.496, 2.516, 21.857], [-18.499, 4.182, 23.122], [-18.491, 4.177, 24.859], [-17.048, 3.344, 25.37], [-18.504, 4.201, 20.6], [-18.502, 4.22, 18.906], [-17.059, 3.392, 18.399], [-19.941, 5.024, 21.856], [-19.937, 6.687, 23.114], [-19.934, 6.679, 24.852], [-18.492, 5.846, 25.364], [-19.922, 6.708, 20.574], [-19.909, 6.723, 18.874], [-18.459, 5.888, 18.338], [-15.599, 2.503, 21.887], [-15.6, 4.175, 23.143], [-15.599, 4.177, 24.877], [-14.151, 3.344, 25.38], [-15.594, 4.175, 20.637], [-15.588, 4.165, 18.944], [-14.144, 3.305, 18.439], [-17.045, 5.014, 21.881], [-17.044, 6.68, 23.137], [-17.044, 6.68, 24.872], [-15.598, 5.847, 25.378], [-17.028, 6.684, 20.61], [-17.018, 6.689, 18.913], [-15.576, 5.821, 18.375], [-18.485, 7.52, 21.868], [-18.497, 9.185, 23.129], [-18.491, 9.182, 24.865], [-17.047, 8.349, 25.376], [-18.491, 9.19, 20.6], [-18.493, 9.222, 18.9], [-17.053, 8.371, 18.367], [-12.705, 2.498, 21.885], [-12.698, 4.172, 23.136], [-12.705, 4.174, 24.871], [-11.257, 3.34, 25.366], [-12.693, 4.164, 20.616], [-12.689, 4.125, 18.917], [-11.23, 3.293, 18.364], [-14.144, 5.001, 21.887], [-14.143, 6.671, 23.139], [-14.15, 6.678, 24.875], [-12.702, 5.844, 25.371], [-14.135, 6.658, 20.608], [-14.132, 6.636, 18.908], [-12.697, 5.772, 18.318], [-15.588, 7.501, 21.889], [-15.596, 9.175, 23.145], [-15.598, 9.18, 24.879], [-14.15, 8.347, 25.377], [-15.595, 9.157, 20.636], [-15.598, 9.155, 18.941], [-14.171, 8.303, 18.362], [-10.325, 3.138, 15.729], [-7.551, 3.624, 15.725], [-4.725, 4.201, 15.718], [-1.877, 4.838, 15.723], [-10.578, 0.42, 15.734], [-7.769, 0.904, 15.747], [-5.045, 1.444, 15.691], [-2.368, 2.17, 15.684], [-11.151, -2.194, 15.788], [-8.346, -1.726, 15.828], [-5.538, -1.268, 15.808], [-2.737, -0.648, 15.717], [-0.028, 0.063, 15.684], [-9.946, -3.368, 13.601], [-7.168, -2.791, 13.601], [-5.834, 5.293, 13.601], [-3.056, 5.87, 13.601], [-11.835, 1.444, 13.601], [-9.057, 2.021, 13.601], [-6.279, 2.598, 13.601], [-3.5, 3.176, 13.601], [-0.722, 3.753, 13.601], [-9.501, -0.674, 13.601], [-6.723, -0.096, 13.601], [-3.945, 0.481, 13.601], [-1.167, 1.059, 13.601], [-11.113, -2.31, 11.361], [-8.334, -1.732, 11.361], [-5.556, -1.155, 11.361], [-2.778, -0.577, 11.361], [0.0, 0.0, 11.361], [-10.224, 3.08, 11.361], [-7.446, 3.657, 11.361], [-4.667, 4.234, 11.361], [-1.889, 4.812, 11.361], [-10.668, 0.385, 11.361], [-7.89, 0.962, 11.361], [-5.112, 1.54, 11.361], [-2.334, 2.117, 11.361], [-0.722, 3.753, 9.133], [-9.501, -0.674, 9.133], [-6.723, -0.096, 9.133], [-3.945, 0.481, 9.133], [-1.167, 1.059, 9.133], [-9.946, -3.368, 9.133], [-7.168, -2.791, 9.133], [-5.834, 5.293, 9.133], [-3.056, 5.87, 9.133], [-11.835, 1.444, 9.133], [-9.057, 2.021, 9.133], [-6.279, 2.598, 9.133], [-3.5, 3.176, 9.133], [-1.889, 4.812, 7.0], [-10.668, 0.385, 7.0], [-7.89, 0.962, 7.0], [-5.112, 1.54, 7.0], [-2.334, 2.117, 7.0], [-11.113, -2.31, 7.0], [-8.334, -1.732, 7.0], [-5.556, -1.155, 7.0], [-2.778, -0.577, 7.0], [0.0, 0.0, 7.0], [-10.224, 3.08, 7.0], [-7.446, 3.657, 7.0], [-4.667, 4.234, 7.0]]}, "structure_after_dft": {"cell_A": [[-1.445, 7.507, 0.0], [-11.557, -5.004, 0.0], [0.0, 0.0, 32.38]], "symbols": ["Mo", "N", "Si", "N", "N", "Si", "N", "Mo", "N", "Si", "N", "N", "Si", "N", "Mo", "N", "Si", "N", "N", "Si", "N", "Mo", "N", "Si", "N", "N", "Si", "N", "Mo", "N", "Si", "N", "N", "Si", "N", "Mo", "N", "Si", "N", "N", "Si", "N", "Mo", "N", "Si", "N", "N", "Si", "N", "Mo", "N", "Si", "N", "N", "Si", "N", "Mo", "N", "Si", "N", "N", "Si", "N", "Mo", "N", "Si", "N", "N", "Si", "N", "Mo", "N", "Si", "N", "N", "Si", "N", "Mo", "N", "Si", "N", "N", "Si", "N", "Mo", "N", "Si", "N", "N", "Si", "N", "W", "W", "W", "W", "W", "W", "W", "W", "W", "W", "W", "W", "W", "W", "W", "W", "W", "W", "W", "W", "W", "W", "W", "W", "W", "W", "W", "W", "W", "W", "W", "W", "W", "W", "W", "W", "W", "W", "W", "W", "W", "W", "W", "W", "W", "W", "W", "W", "W", "W", "W", "W", "W", "W", "W", "W", "W", "W", "W", "W", "W", "W", "W", "W", "W"], "positions_A": [[-22.825, -0.002, 22.126], [-22.824, 1.666, 23.37], [-22.826, 1.666, 25.105], [-21.382, 0.832, 25.601], [-22.826, 1.664, 20.876], [-22.826, 1.663, 19.139], [-21.38, 0.833, 18.636], [-24.269, 2.499, 22.127], [-24.27, 4.168, 23.372], [-24.27, 4.168, 25.107], [-22.826, 3.334, 25.602], [-24.273, 4.167, 20.884], [-24.274, 4.164, 19.149], [-22.831, 3.332, 18.654], [-19.937, 0.001, 22.124], [-19.939, 1.668, 23.369], [-19.938, 1.667, 25.104], [-18.494, 0.833, 25.603], [-19.939, 1.668, 20.875], [-19.939, 1.673, 19.138], [-18.494, 0.843, 18.646], [-21.382, 2.502, 22.123], [-21.383, 4.169, 23.37], [-21.382, 4.169, 25.105], [-19.938, 3.334, 25.602], [-21.385, 4.172, 20.88], [-21.386, 4.173, 19.146], [-19.943, 3.344, 18.656], [-22.827, 5.004, 22.126], [-22.825, 6.672, 23.37], [-22.826, 6.671, 25.105], [-21.382, 5.837, 25.601], [-22.825, 6.674, 20.878], [-22.823, 6.672, 19.142], [-21.374, 5.842, 18.655], [-18.494, 2.502, 22.127], [-18.495, 4.17, 23.373], [-18.493, 4.169, 25.108], [-17.049, 3.335, 25.605], [-18.495, 4.172, 20.886], [-18.496, 4.176, 19.155], [-17.053, 3.342, 18.671], [-19.939, 5.006, 22.127], [-19.938, 6.673, 23.371], [-19.938, 6.672, 25.106], [-18.493, 5.838, 25.604], [-19.936, 6.676, 20.881], [-19.934, 6.68, 19.147], [-18.487, 5.845, 18.663], [-15.604, 2.5, 22.132], [-15.603, 4.168, 23.377], [-15.603, 4.169, 25.11], [-14.158, 3.335, 25.606], [-15.603, 4.168, 20.892], [-15.603, 4.166, 19.161], [-14.159, 3.33, 18.675], [-17.048, 5.004, 22.132], [-17.048, 6.672, 23.376], [-17.048, 6.672, 25.11], [-15.603, 5.838, 25.606], [-17.045, 6.672, 20.888], [-17.043, 6.673, 19.156], [-15.6, 5.833, 18.667], [-18.492, 7.507, 22.13], [-18.495, 9.174, 23.374], [-18.493, 9.174, 25.108], [-17.048, 8.34, 25.606], [-18.494, 9.174, 20.884], [-18.496, 9.179, 19.15], [-17.051, 8.342, 18.664], [-12.714, 2.499, 22.13], [-12.711, 4.168, 23.374], [-12.713, 4.168, 25.108], [-11.268, 3.334, 25.603], [-12.712, 4.167, 20.886], [-12.711, 4.162, 19.152], [-11.264, 3.328, 18.662], [-14.157, 5.001, 22.132], [-14.156, 6.67, 23.375], [-14.158, 6.671, 25.109], [-12.712, 5.837, 25.604], [-14.156, 6.667, 20.886], [-14.154, 6.663, 19.152], [-12.711, 5.826, 18.65], [-15.601, 7.504, 22.132], [-15.602, 9.172, 23.376], [-15.603, 9.173, 25.11], [-14.158, 8.339, 25.605], [-15.604, 9.17, 20.89], [-15.605, 9.169, 19.156], [-14.163, 8.331, 18.664], [-10.237, 3.086, 15.262], [-7.46, 3.648, 15.262], [-4.677, 4.227, 15.259], [-1.889, 4.82, 15.261], [-10.657, 0.394, 15.265], [-7.872, 0.956, 15.264], [-5.099, 1.528, 15.256], [-2.334, 2.122, 15.256], [-11.12, -2.295, 15.271], [-8.337, -1.732, 15.283], [-5.551, -1.169, 15.276], [-2.774, -0.584, 15.262], [-0.004, 0.01, 15.258], [-9.946, -3.368, 13.145], [-7.168, -2.791, 13.145], [-5.834, 5.293, 13.145], [-3.056, 5.87, 13.145], [-11.835, 1.444, 13.145], [-9.057, 2.021, 13.145], [-6.279, 2.598, 13.145], [-3.5, 3.176, 13.145], [-0.722, 3.753, 13.145], [-9.501, -0.674, 13.145], [-6.723, -0.096, 13.145], [-3.945, 0.481, 13.145], [-1.167, 1.059, 13.145], [-11.113, -2.31, 10.922], [-8.334, -1.732, 10.922], [-5.556, -1.155, 10.922], [-2.778, -0.577, 10.922], [0.0, 0.0, 10.922], [-10.224, 3.08, 10.922], [-7.446, 3.657, 10.922], [-4.667, 4.234, 10.922], [-1.889, 4.812, 10.922], [-10.668, 0.385, 10.922], [-7.89, 0.962, 10.922], [-5.112, 1.54, 10.922], [-2.334, 2.117, 10.922], [-0.722, 3.753, 8.698], [-9.501, -0.674, 8.698], [-6.723, -0.096, 8.698], [-3.945, 0.481, 8.698], [-1.167, 1.059, 8.698], [-9.946, -3.368, 8.698], [-7.168, -2.791, 8.698], [-5.834, 5.293, 8.698], [-3.056, 5.87, 8.698], [-11.835, 1.444, 8.698], [-9.057, 2.021, 8.698], [-6.279, 2.598, 8.698], [-3.5, 3.176, 8.698], [-1.889, 4.812, 6.575], [-10.668, 0.385, 6.575], [-7.89, 0.962, 6.575], [-5.112, 1.54, 6.575], [-2.334, 2.117, 6.575], [-11.113, -2.31, 6.575], [-8.334, -1.732, 6.575], [-5.556, -1.155, 6.575], [-2.778, -0.577, 6.575], [0.0, 0.0, 6.575], [-10.224, 3.08, 6.575], [-7.446, 3.657, 6.575], [-4.667, 4.234, 6.575]]}}], "run_times": ["starting structure from the learned potential PET-MAD, 2 runs (143 to 156 atoms): 132 to 148 s each on 16 vCPUs (AMD EPYC, Intel Xeon).", "r²SCAN+rVV10 relaxation in our DFT code, 2 runs (143 to 156 atoms): 1,117 to 1,377 s each on 60 vCPUs (AMD EPYC).", "r²SCAN+rVV10 single point in our DFT code, 2 runs (143 to 156 atoms): 219 to 250 s each on 60 vCPUs (AMD EPYC).", "r²SCAN+rVV10 single points on the whole and its two parts in our DFT code, 2 runs (143 to 156 atoms): 146 to 181 s each on 60 vCPUs (AMD EPYC)."]}